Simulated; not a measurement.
{"material": "amorphous Zr₀.₇Si₀.₃O₁.₂₂N₀.₅₂ on Ge", "family": "amorphous insulators on silicon, germanium and other cubic channels", "design": {"channel": "Ge", "host": "Zr", "guest": "Si", "share": 0.3, "nitrogen": 0.3}, "what": "one periodic stack of amorphous Zr₀.₇Si₀.₃O₁.₂₂N₀.₅₂ and Ge(001), with two interfaces", "formula": "Zr35Ge88N30O71Si15", "method": "A stack is periodic, with two abrupt interfaces on Ge(001), and has no native oxide, interlayer, hydrogen or fixed charge. The insulator has just enough extra anions to take the electrons of the faces' cut bonds. The insulator was melted and quenched between the faces by the learned potential PET-MAD, with every mass set to 25 u, under restraints that keep the channel whole, its back bonds free of anions, the anions apart and the film unpolarised. Then r²SCAN relaxed it for up to about eight steps at one k-point, with the channel's inner planes held, and lined up the two sides by the potentials at their atoms. The insulator's edges are medians over 6 cells of the glass alone, which PET-MAD quenched and r²SCAN relaxed. They are from PBE0 with 1/ε∞ of exact exchange, in one snapshot of PET-MAD's zero-point and 300 K vibrations. The channel's edges are HSE06's at r²SCAN's lattice, with the valence edge raised as spin–orbit coupling raises r²SCAN's. The code is our DFT code, but for the channel's lattice and spin–orbit shift and the glass's ε∞, which are VASP's.", "check_against_measurements": {"summary": "This method failed its check, against internal photoemission from one group on 12 channels and photoemission from seven groups on silicon. Between channels, a change in the insulator's conduction edge over the channel's valence edge was 0.68 eV off (root mean square), where 0.5 was allowed and predicting no change gives 0.70. A change of insulator was 0.69 eV off for electrons, against 0.64, and 0.87 for holes, against 0.92. Without silica, both were about twice as far off as predicting no change. Against internal photoemission, the conduction edges of insulators other than silica lay 0.5 eV too low on silicon, on average, and 0.5 eV too high on germanium. Barriers for holes were 0.7 eV too high on average, and Al₂O₃'s and HfO₂'s on silicon 0.9 to 2.3 eV too high. Nine of the alloy channels weren't compared, SiGe among them. The channel's gap, which the barrier for electrons subtracts, is unchecked, as are the density, the permittivity and the bonds.", "properties": {}}, "caveats": ["The potential feels no long-range field, and it sets where the ions near the interface end up, and so the interface's dipole. Melting eight pairs again in r²SCAN moved their mean barriers by up to 0.7 eV, and the standard errors leave that out.", "A stack has a gap if r²SCAN gives it over 0.3 eV at its one k-point. The others are averaged in, and the mean is unsound if they are the majority.", "By our own rule, a cell is partly crystallised if its cations' strongest Bragg peak is over half a perfect crystal's. Glassy ones have 0.15 to 0.4 of it, and some lie between.", "The hybrid's gaps of these glasses can miss those of real films by about 2 eV either way. Silica's is 9.9 eV against a measured 8.9 (Afanas'ev and Stesmans, 2000)."], "this_stack": {"electron_barrier_ev": 2.476, "hole_barrier_ev": 1.219, "r2scan_gap_at_one_k_point_ev": 0.011}, "mean_of_all_stacks": {"electron_barrier_ev": 2.101, "hole_barrier_ev": 1.594, "percent_with_a_gap": 50.0}, "partly_crystallised": false, "strongest_bragg_peak_of_the_cations": 0.192, "mean_atom_of_the_channel_faces": {"bonds_to_insulator_anions": 1.75, "bonds_to_insulator_cations": 0.0, "bonds_along_the_face": 0.25, "share_with_under_four_bonds": 0.0}, "largest_force_left_ev_angstrom": 0.099, "quench_ps": 13.8, "structure_from_learned_potential": {"lattice_angstrom": [[11.361, 0.0, 0.0], [0.0, 11.361, 0.0], [0.0, 0.0, 32.193]], "sites_fractional": [["Ge", 0.0403, 0.0295, 0.4463], ["Ge", 0.2123, 0.2157, 0.4484], ["Ge", 0.0238, 0.5431, 0.4355], ["Ge", 0.2454, 0.7434, 0.4387], ["Ge", 0.5123, 0.067, 0.4492], ["Ge", 0.7254, 0.2571, 0.4448], ["Ge", 0.5166, 0.5212, 0.4446], ["Ge", 0.7274, 0.7366, 0.4457], ["Ge", 0.1257, 0.3746, 0.4016], ["Ge", 0.37, 0.1423, 0.3976], ["Ge", 0.131, 0.8862, 0.3974], ["Ge", 0.3854, 0.6306, 0.3971], ["Ge", 0.6186, 0.3826, 0.3962], ["Ge", 0.8764, 0.1315, 0.4048], ["Ge", 0.6165, 0.894, 0.4063], ["Ge", 0.8687, 0.6423, 0.3942], ["Ge", 0.9987, 0.2524, 0.356], ["Ge", 0.2571, 0.0052, 0.3533], ["Ge", 0.0047, 0.7589, 0.3528], ["Ge", 0.2547, 0.4993, 0.3556], ["Ge", 0.4998, 0.2555, 0.3523], ["Ge", 0.7532, 0.0021, 0.3579], ["Ge", 0.5067, 0.761, 0.3553], ["Ge", 0.7521, 0.502, 0.3532], ["Ge", 0.125, 0.125, 0.3088], ["Ge", 0.375, 0.375, 0.3088], ["Ge", 0.125, 0.625, 0.3088], ["Ge", 0.375, 0.875, 0.3088], ["Ge", 0.625, 0.125, 0.3088], ["Ge", 0.875, 0.375, 0.3088], ["Ge", 0.625, 0.625, 0.3088], ["Ge", 0.875, 0.875, 0.3088], ["Ge", 0.0, 0.0, 0.2647], ["Ge", 0.25, 0.25, 0.2647], ["Ge", 0.0, 0.5, 0.2647], ["Ge", 0.25, 0.75, 0.2647], ["Ge", 0.5, 0.0, 0.2647], ["Ge", 0.75, 0.25, 0.2647], ["Ge", 0.5, 0.5, 0.2647], ["Ge", 0.75, 0.75, 0.2647], ["Ge", 0.125, 0.375, 0.2206], ["Ge", 0.375, 0.125, 0.2206], ["Ge", 0.125, 0.875, 0.2206], ["Ge", 0.375, 0.625, 0.2206], ["Ge", 0.625, 0.375, 0.2206], ["Ge", 0.875, 0.125, 0.2206], ["Ge", 0.625, 0.875, 0.2206], ["Ge", 0.875, 0.625, 0.2206], ["Ge", 0.0, 0.25, 0.1764], ["Ge", 0.25, 0.0, 0.1764], ["Ge", 0.0, 0.75, 0.1764], ["Ge", 0.25, 0.5, 0.1764], ["Ge", 0.5, 0.25, 0.1764], ["Ge", 0.75, 0.0, 0.1764], ["Ge", 0.5, 0.75, 0.1764], ["Ge", 0.75, 0.5, 0.1764], ["Ge", 0.125, 0.125, 0.1323], ["Ge", 0.375, 0.375, 0.1323], ["Ge", 0.125, 0.625, 0.1323], ["Ge", 0.375, 0.875, 0.1323], ["Ge", 0.625, 0.125, 0.1323], ["Ge", 0.875, 0.375, 0.1323], ["Ge", 0.625, 0.625, 0.1323], ["Ge", 0.875, 0.875, 0.1323], ["Ge", 0.0032, 0.9957, 0.0875], ["Ge", 0.2553, 0.2407, 0.0879], ["Ge", 0.9917, 0.5064, 0.0876], ["Ge", 0.2555, 0.7417, 0.0888], ["Ge", 0.5024, 0.9996, 0.0867], ["Ge", 0.7515, 0.2496, 0.0915], ["Ge", 0.4999, 0.5028, 0.0865], ["Ge", 0.7458, 0.7547, 0.0841], ["Ge", 0.1212, 0.3683, 0.0515], ["Ge", 0.3693, 0.1101, 0.0399], ["Ge", 0.1333, 0.8672, 0.0454], ["Ge", 0.373, 0.6203, 0.0393], ["Ge", 0.6364, 0.3782, 0.0477], ["Ge", 0.868, 0.1213, 0.0487], ["Ge", 0.6317, 0.8905, 0.0374], ["Ge", 0.8656, 0.6274, 0.0377], ["Ge", 0.9835, 0.2574, 0.0091], ["Ge", 0.2921, 0.9267, 0.998], ["Ge", 0.0233, 0.7355, 0.999], ["Ge", 0.2125, 0.4996, 0.0029], ["Ge", 0.5176, 0.2433, 0.0092], ["Ge", 0.7371, 0.0574, 0.9919], ["Ge", 0.468, 0.7879, 0.0015], ["Ge", 0.7729, 0.4647, 0.994], ["N", 0.0676, 0.5349, 0.615], ["O", 0.8561, 0.2113, 0.797], ["O", 0.2897, 0.179, 0.9515], ["O", 0.1186, 0.4044, 0.8535], ["O", 0.2598, 0.4848, 0.69], ["Zr", 0.0052, 0.8072, 0.8191], ["Zr", 0.7688, 0.7461, 0.7533], ["N", 0.5771, 0.0484, 0.6809], ["O", 0.3252, 0.96, 0.7288], ["Si", 0.7961, 0.4866, 0.895], ["O", 0.4265, 0.4649, 0.4845], ["O", 0.0999, 0.6028, 0.9868], ["N", 0.3648, 0.7272, 0.7111], ["Zr", 0.5093, 0.202, 0.7078], ["O", 0.0162, 0.1661, 0.9669], ["O", 0.3303, 0.2107, 0.7212], ["Zr", 0.1325, 0.5115, 0.9074], ["N", 0.2016, 0.4187, 0.9549], ["Zr", 0.1975, 0.3269, 0.7161], ["N", 0.3766, 0.9311, 0.5669], ["O", 0.8766, 0.9228, 0.5536], ["N", 0.6178, 0.1589, 0.9775], ["O", 0.3206, 0.8327, 0.795], ["O", 0.6796, 0.9826, 0.5978], ["N", 0.5081, 0.9761, 0.9154], ["O", 0.1751, 0.1284, 0.7823], ["O", 0.3412, 0.5833, 0.8104], ["Zr", 0.9826, 0.5992, 0.6703], ["Zr", 0.859, 0.3738, 0.6125], ["Zr", 0.5361, 0.3684, 0.6285], ["Zr", 0.4923, 0.8526, 0.6926], ["O", 0.7125, 0.5813, 0.5551], ["Si", 0.3061, 0.2812, 0.6203], ["O", 0.9533, 0.4103, 0.791], ["O", 0.0816, 0.8737, 0.7642], ["Zr", 0.0288, 0.0515, 0.7557], ["Si", 0.6132, 0.4612, 0.7292], ["O", 0.5889, 0.5449, 0.6205], ["O", 0.9893, 0.22, 0.6047], ["O", 0.0056, 0.7308, 0.5394], ["N", 0.502, 0.1558, 0.5612], ["O", 0.7331, 0.478, 0.9414], ["O", 0.8296, 0.5312, 0.6408], ["O", 0.2037, 0.4302, 0.7692], ["O", 0.1484, 0.0575, 0.5389], ["Si", 0.3972, 0.9366, 0.773], ["N", 0.3827, 0.9403, 0.6495], ["O", 0.2827, 0.26, 0.4952], ["O", 0.6908, 0.7052, 0.8077], ["Zr", 0.194, 0.8084, 0.7178], ["N", 0.8002, 0.0603, 0.9396], ["O", 0.9851, 0.9367, 0.4884], ["O", 0.3926, 0.05, 0.803], ["Zr", 0.3434, 0.4082, 0.5381], ["N", 0.8132, 0.9216, 0.7726], ["O", 0.1239, 0.7088, 0.6722], ["O", 0.1377, 0.6378, 0.4522], ["Zr", 0.9927, 0.0982, 0.5578], ["O", 0.5568, 0.7612, 0.6455], ["Zr", 0.2667, 0.068, 0.6762], ["O", 0.4563, 0.3643, 0.9799], ["O", 0.1063, 0.6456, 0.8321], ["O", 0.1719, 0.6568, 0.7508], ["Zr", 0.2383, 0.5789, 0.6254], ["Si", 0.9228, 0.8282, 0.516], ["N", 0.2614, 0.7525, 0.6028], ["O", 0.5377, 0.419, 0.5552], ["Si", 0.2799, 0.1318, 0.8156], ["N", 0.138, 0.8557, 0.8683], ["Zr", 0.3374, 0.5763, 0.7397], ["Zr", 0.9814, 0.1346, 0.6636], ["N", 0.6512, 0.5969, 0.4626], ["O", 0.4015, 0.0296, 0.4847], ["Zr", 0.7953, 0.5463, 0.5032], ["Zr", 0.7077, 0.6832, 0.6564], ["Si", 0.2898, 0.8999, 0.6097], ["N", 0.0004, 0.0081, 0.8253], ["O", 0.0312, 0.7964, 0.9484], ["O", 0.4058, 0.7848, 0.8779], ["O", 0.634, 0.8009, 0.8815], ["O", 0.2022, 0.6779, 0.9109], ["Zr", 0.8197, 0.9973, 0.8296], ["Zr", 0.8996, 0.3274, 0.7342], ["Zr", 0.3566, 0.3314, 0.9322], ["Zr", 0.6342, 0.2451, 0.539], ["N", 0.6153, 0.1698, 0.4747], ["O", 0.4675, 0.2092, 0.9014], ["Si", 0.7358, 0.7359, 0.8544], ["Zr", 0.9364, 0.3331, 0.8496], ["N", 0.7763, 0.3544, 0.4877], ["Zr", 0.7038, 0.0172, 0.7282], ["Si", 0.0991, 0.0042, 0.8651], ["O", 0.8663, 0.0914, 0.7126], ["Si", 0.8848, 0.3039, 0.5214], ["N", 0.6239, 0.1598, 0.7585], ["O", 0.192, 0.0043, 0.6192], ["O", 0.0005, 0.4802, 0.7173], ["N", 0.3538, 0.4236, 0.6126], ["N", 0.0456, 0.2336, 0.7254], ["Zr", 0.2825, 0.4193, 0.8274], ["Zr", 0.2803, 0.7282, 0.842], ["Zr", 0.6917, 0.2604, 0.8057], ["O", 0.7147, 0.395, 0.759], ["Zr", 0.055, 0.5621, 0.5504], ["O", 0.9447, 0.4741, 0.8987], ["Zr", 0.5175, 0.04, 0.6142], ["O", 0.681, 0.8322, 0.7061], ["O", 0.5283, 0.9065, 0.758], ["N", 0.9089, 0.4258, 0.5522], ["O", 0.2964, 0.7826, 0.4877], ["Zr", 0.3448, 0.7472, 0.5457], ["N", 0.2243, 0.0875, 0.8625], ["O", 0.8033, 0.7926, 0.6195], ["N", 0.104, 0.0143, 0.6971], ["O", 0.8632, 0.7019, 0.6975], ["O", 0.2746, 0.2487, 0.5721], ["N", 0.4256, 0.204, 0.6415], ["O", 0.3436, 0.2606, 0.8204], ["O", 0.8121, 0.1944, 0.5465], ["O", 0.1973, 0.2462, 0.6535], ["Zr", 0.3262, 0.0906, 0.5365], ["Si", 0.9395, 0.1106, 0.9283], ["Zr", 0.0506, 0.5533, 0.7797], ["O", 0.9738, 0.5218, 0.487], ["O", 0.77, 0.6184, 0.8799], ["O", 0.9331, 0.2016, 0.8895], ["O", 0.6867, 0.1184, 0.851], ["O", 0.0317, 0.014, 0.9101], ["N", 0.5817, 0.3646, 0.6893], ["Si", 0.8086, 0.9233, 0.6006], ["N", 0.2367, 0.5506, 0.5491], ["O", 0.999, 0.2251, 0.51], ["Si", 0.5146, 0.8286, 0.9063], ["O", 0.4869, 0.6488, 0.5531], ["N", 0.2493, 0.9126, 0.9434], ["Si", 0.5812, 0.5561, 0.5698], ["O", 0.9029, 0.0152, 0.6225], ["O", 0.6934, 0.3133, 0.6021], ["Zr", 0.6177, 0.1143, 0.9104], ["O", 0.9267, 0.6791, 0.7801], ["N", 0.8224, 0.7435, 0.491], ["O", 0.8809, 0.2978, 0.6712], ["O", 0.6641, 0.5911, 0.7158], ["Si", 0.1517, 0.8142, 0.92], ["O", 0.3166, 0.4601, 0.8871], ["N", 0.8512, 0.832, 0.853], ["O", 0.4872, 0.4765, 0.7533], ["N", 0.7637, 0.3804, 0.8591], ["O", 0.8902, 0.3647, 0.9872], ["Zr", 0.3384, 0.0571, 0.9123], ["O", 0.5098, 0.7524, 0.95]]}, "structure_after_r2scan": {"lattice_angstrom": [[11.361, 0.0, 0.0], [0.0, 11.361, 0.0], [0.0, 0.0, 32.193]], "sites_fractional": [["Ge", 0.0411, 0.0252, 0.447], ["Ge", 0.2042, 0.2083, 0.4507], ["Ge", 0.0201, 0.5351, 0.4354], ["Ge", 0.2469, 0.7422, 0.4365], ["Ge", 0.5106, 0.0664, 0.4501], ["Ge", 0.726, 0.2531, 0.4446], ["Ge", 0.5183, 0.5153, 0.4459], ["Ge", 0.7262, 0.729, 0.4472], ["Ge", 0.1261, 0.3678, 0.401], ["Ge", 0.3663, 0.1412, 0.3974], ["Ge", 0.131, 0.887, 0.396], ["Ge", 0.3885, 0.6249, 0.3962], ["Ge", 0.6193, 0.379, 0.3952], ["Ge", 0.876, 0.1275, 0.404], ["Ge", 0.6178, 0.8886, 0.4048], ["Ge", 0.8673, 0.6368, 0.3934], ["Ge", 0.9974, 0.249, 0.3555], ["Ge", 0.2572, 0.005, 0.3525], ["Ge", 0.0034, 0.7574, 0.3532], ["Ge", 0.2532, 0.4973, 0.3556], ["Ge", 0.4983, 0.2529, 0.3524], ["Ge", 0.7524, 0.0013, 0.3574], ["Ge", 0.5066, 0.7579, 0.3547], ["Ge", 0.7497, 0.5004, 0.3526], ["Ge", 0.125, 0.125, 0.3088], ["Ge", 0.375, 0.375, 0.3088], ["Ge", 0.125, 0.625, 0.3088], ["Ge", 0.375, 0.875, 0.3088], ["Ge", 0.625, 0.125, 0.3088], ["Ge", 0.875, 0.375, 0.3088], ["Ge", 0.625, 0.625, 0.3088], ["Ge", 0.875, 0.875, 0.3088], ["Ge", 0.0, 0.0, 0.2647], ["Ge", 0.25, 0.25, 0.2647], ["Ge", 0.0, 0.5, 0.2647], ["Ge", 0.25, 0.75, 0.2647], ["Ge", 0.5, 0.0, 0.2647], ["Ge", 0.75, 0.25, 0.2647], ["Ge", 0.5, 0.5, 0.2647], ["Ge", 0.75, 0.75, 0.2647], ["Ge", 0.125, 0.375, 0.2206], ["Ge", 0.375, 0.125, 0.2206], ["Ge", 0.125, 0.875, 0.2206], ["Ge", 0.375, 0.625, 0.2206], ["Ge", 0.625, 0.375, 0.2206], ["Ge", 0.875, 0.125, 0.2206], ["Ge", 0.625, 0.875, 0.2206], ["Ge", 0.875, 0.625, 0.2206], ["Ge", 0.0, 0.25, 0.1764], ["Ge", 0.25, 0.0, 0.1764], ["Ge", 0.0, 0.75, 0.1764], ["Ge", 0.25, 0.5, 0.1764], ["Ge", 0.5, 0.25, 0.1764], ["Ge", 0.75, 0.0, 0.1764], ["Ge", 0.5, 0.75, 0.1764], ["Ge", 0.75, 0.5, 0.1764], ["Ge", 0.125, 0.125, 0.1323], ["Ge", 0.375, 0.375, 0.1323], ["Ge", 0.125, 0.625, 0.1323], ["Ge", 0.375, 0.875, 0.1323], ["Ge", 0.625, 0.125, 0.1323], ["Ge", 0.875, 0.375, 0.1323], ["Ge", 0.625, 0.625, 0.1323], ["Ge", 0.875, 0.875, 0.1323], ["Ge", 0.0032, 0.9948, 0.0874], ["Ge", 0.2556, 0.2395, 0.0879], ["Ge", 0.9923, 0.5037, 0.0871], ["Ge", 0.2556, 0.7402, 0.0888], ["Ge", 0.5028, 0.9996, 0.0869], ["Ge", 0.7543, 0.2479, 0.0904], ["Ge", 0.5009, 0.5005, 0.0869], ["Ge", 0.7477, 0.7539, 0.0846], ["Ge", 0.1202, 0.3638, 0.0503], ["Ge", 0.3684, 0.1068, 0.0397], ["Ge", 0.1321, 0.865, 0.0454], ["Ge", 0.3748, 0.6174, 0.0394], ["Ge", 0.6347, 0.3748, 0.0471], ["Ge", 0.8719, 0.1201, 0.0462], ["Ge", 0.632, 0.8879, 0.0383], ["Ge", 0.866, 0.6273, 0.0373], ["Ge", 0.9826, 0.2584, 0.0046], ["Ge", 0.2917, 0.9222, 0.9989], ["Ge", 0.0274, 0.7292, 0.9989], ["Ge", 0.2157, 0.4948, 0.0033], ["Ge", 0.52, 0.2349, 0.0089], ["Ge", 0.7378, 0.0494, 0.9911], ["Ge", 0.468, 0.7858, 0.0027], ["Ge", 0.7689, 0.4671, 0.9938], ["N", 0.0736, 0.5251, 0.6166], ["O", 0.8542, 0.2044, 0.796], ["O", 0.2881, 0.1657, 0.9505], ["O", 0.119, 0.3901, 0.8555], ["O", 0.2582, 0.4672, 0.6927], ["Zr", 0.0085, 0.8017, 0.8189], ["Zr", 0.769, 0.7377, 0.7541], ["N", 0.5809, 0.0438, 0.6809], ["O", 0.3262, 0.9415, 0.727], ["Si", 0.8003, 0.4777, 0.8949], ["O", 0.4291, 0.4487, 0.4829], ["O", 0.1068, 0.5992, 0.9857], ["N", 0.3629, 0.7086, 0.7072], ["Zr", 0.515, 0.1953, 0.7087], ["O", 0.002, 0.1902, 0.9561], ["O", 0.3367, 0.1925, 0.7207], ["Zr", 0.1329, 0.5005, 0.9089], ["N", 0.2022, 0.4094, 0.9561], ["Zr", 0.2002, 0.3054, 0.7201], ["N", 0.3688, 0.9116, 0.5626], ["O", 0.8784, 0.9173, 0.5515], ["N", 0.6193, 0.1511, 0.9766], ["O", 0.3186, 0.8189, 0.7941], ["O", 0.6873, 0.978, 0.5974], ["N", 0.5122, 0.9653, 0.9138], ["O", 0.1781, 0.1317, 0.7801], ["O", 0.3385, 0.571, 0.811], ["Zr", 0.9807, 0.5904, 0.6707], ["Zr", 0.857, 0.3649, 0.613], ["Zr", 0.5351, 0.3634, 0.6297], ["Zr", 0.4918, 0.8362, 0.6923], ["O", 0.7102, 0.5723, 0.5544], ["Si", 0.3065, 0.2729, 0.621], ["O", 0.9547, 0.4009, 0.7925], ["O", 0.0805, 0.8639, 0.7625], ["Zr", 0.0316, 0.0444, 0.7546], ["Si", 0.6145, 0.4558, 0.7295], ["O", 0.5868, 0.5386, 0.6198], ["O", 0.9896, 0.2167, 0.6046], ["O", 0.0102, 0.7258, 0.539], ["N", 0.5039, 0.1412, 0.5604], ["O", 0.7321, 0.4758, 0.9404], ["O", 0.8301, 0.5253, 0.6394], ["O", 0.2004, 0.4179, 0.7709], ["O", 0.1439, 0.0493, 0.5368], ["Si", 0.396, 0.9223, 0.7721], ["N", 0.3917, 0.9296, 0.6472], ["O", 0.2803, 0.2506, 0.4954], ["O", 0.6928, 0.6966, 0.8085], ["Zr", 0.1938, 0.7967, 0.7181], ["N", 0.7995, 0.0482, 0.9384], ["O", 0.9849, 0.9217, 0.4842], ["O", 0.3914, 0.0387, 0.8002], ["Zr", 0.3413, 0.398, 0.5387], ["N", 0.8117, 0.9172, 0.7746], ["O", 0.1224, 0.6978, 0.673], ["O", 0.1342, 0.6365, 0.4379], ["Zr", 0.9921, 0.0934, 0.5586], ["O", 0.564, 0.7567, 0.6442], ["Zr", 0.2717, 0.0554, 0.6752], ["O", 0.458, 0.3536, 0.979], ["O", 0.1056, 0.6384, 0.832], ["O", 0.1731, 0.6453, 0.751], ["Zr", 0.2416, 0.571, 0.6326], ["Si", 0.9259, 0.8205, 0.5155], ["N", 0.2665, 0.7368, 0.6043], ["O", 0.5358, 0.4084, 0.5551], ["Si", 0.2835, 0.1253, 0.8137], ["N", 0.1421, 0.8486, 0.8686], ["Zr", 0.3372, 0.5629, 0.7407], ["Zr", 0.9839, 0.1305, 0.6639], ["N", 0.6523, 0.5899, 0.4631], ["O", 0.3993, 0.0249, 0.4839], ["Zr", 0.8001, 0.539, 0.5043], ["Zr", 0.7125, 0.6764, 0.656], ["Si", 0.2956, 0.8857, 0.6085], ["N", 0.0103, 0.9991, 0.8236], ["O", 0.0338, 0.7892, 0.9479], ["O", 0.4111, 0.7746, 0.8774], ["O", 0.639, 0.779, 0.8849], ["O", 0.2042, 0.6685, 0.9095], ["Zr", 0.8283, 0.0014, 0.8314], ["Zr", 0.8963, 0.3242, 0.7349], ["Zr", 0.3543, 0.3198, 0.9328], ["Zr", 0.6313, 0.2359, 0.5405], ["N", 0.6152, 0.1676, 0.4739], ["O", 0.4666, 0.1983, 0.901], ["Si", 0.7407, 0.7272, 0.8549], ["Zr", 0.9377, 0.3211, 0.8493], ["N", 0.7843, 0.3516, 0.4849], ["Zr", 0.7081, 0.0067, 0.7283], ["Si", 0.1049, 0.9969, 0.8647], ["O", 0.87, 0.0738, 0.7107], ["Si", 0.886, 0.2981, 0.5205], ["N", 0.6283, 0.1531, 0.7572], ["O", 0.2003, 0.993, 0.6176], ["O", 0.9907, 0.4758, 0.7188], ["N", 0.3506, 0.4162, 0.6126], ["N", 0.0404, 0.2252, 0.7246], ["Zr", 0.2826, 0.4071, 0.8285], ["Zr", 0.2829, 0.7164, 0.8431], ["Zr", 0.6901, 0.2526, 0.8059], ["O", 0.717, 0.3895, 0.7587], ["Zr", 0.0581, 0.5554, 0.5531], ["O", 0.9464, 0.4552, 0.9004], ["Zr", 0.5261, 0.0335, 0.617], ["O", 0.6837, 0.8262, 0.7063], ["O", 0.5268, 0.8906, 0.7571], ["N", 0.9092, 0.4191, 0.5517], ["O", 0.288, 0.7712, 0.4867], ["Zr", 0.3372, 0.7268, 0.5448], ["N", 0.2299, 0.0804, 0.8608], ["O", 0.8094, 0.7856, 0.6182], ["N", 0.1092, 0.0087, 0.696], ["O", 0.8629, 0.6957, 0.6972], ["O", 0.2758, 0.2371, 0.5728], ["N", 0.4296, 0.1971, 0.6404], ["O", 0.3511, 0.2522, 0.8182], ["O", 0.8126, 0.1892, 0.5451], ["O", 0.2002, 0.2348, 0.6547], ["Zr", 0.3242, 0.0754, 0.5381], ["Si", 0.9341, 0.1022, 0.9238], ["Zr", 0.0495, 0.546, 0.7804], ["O", 0.9808, 0.5263, 0.4878], ["O", 0.7905, 0.6098, 0.8773], ["O", 0.9115, 0.1644, 0.8786], ["O", 0.6825, 0.1102, 0.8493], ["O", 0.0392, 0.0125, 0.91], ["N", 0.583, 0.3601, 0.6894], ["Si", 0.8149, 0.9166, 0.5998], ["N", 0.2349, 0.54, 0.5434], ["O", 0.9991, 0.218, 0.5085], ["Si", 0.5185, 0.8166, 0.9071], ["O", 0.4837, 0.6342, 0.5502], ["N", 0.2544, 0.9016, 0.9438], ["Si", 0.5789, 0.5457, 0.5692], ["O", 0.9121, 0.0082, 0.6198], ["O", 0.6919, 0.3047, 0.6021], ["Zr", 0.6176, 0.1056, 0.9093], ["O", 0.9272, 0.674, 0.78], ["N", 0.8225, 0.736, 0.4913], ["O", 0.8758, 0.2893, 0.6715], ["O", 0.6649, 0.5859, 0.7159], ["Si", 0.1555, 0.805, 0.9201], ["O", 0.3164, 0.4487, 0.8879], ["N", 0.8507, 0.8306, 0.852], ["O", 0.4891, 0.4686, 0.754], ["N", 0.7664, 0.3708, 0.8592], ["O", 0.8956, 0.3794, 0.9901], ["Zr", 0.3407, 0.0452, 0.9115], ["O", 0.5098, 0.746, 0.9517]]}, "definitions": "The barrier for holes is the channel's valence edge less the insulator's, and that for electrons is the insulator's conduction edge less the channel's. By our own rule, the glass's valence edge passes over one filled level for every 20 anions, which in oxides usually puts it 0.2 to 0.7 eV under the highest, and with nitrogen can put it further. Its conduction edge passes over up to as many empty levels that are spread over fewer than ten atoms.", "run_times": ["r²SCAN and HSE06 on the channel's crystal in our DFT code (8 atoms): 44 s on 16 vCPUs (Intel Xeon).", "melt, quench and vibrations of the glass with PET-MAD, 6 runs (107 atoms): 1,400 to 2,606 s each on 4 vCPUs (AMD EPYC, Intel Xeon).", "r²SCAN relaxation of the glass in our DFT code, 6 runs (107 atoms): 253 to 746 s each on 16 vCPUs (AMD EPYC, Intel Xeon).", "levels of the glass in our DFT code, once with HSE06 and twice with dielectric-dependent PBE0, 6 runs (107 atoms): 296 to 709 s each on 16 vCPUs (Intel Xeon).", "melt and quench of the insulator on the channel with PET-MAD, 10 runs (239 atoms): 594 to 1,401 s each on 16 vCPUs (AMD EPYC, Intel Xeon).", "r²SCAN relaxation of the stack in our DFT code, 10 runs (239 atoms): 313 to 1,068 s each on 16 vCPUs (AMD EPYC, Intel Xeon)."]}